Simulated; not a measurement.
{"formula": "ScVCo", "space_group": "Imma", "property": "electric field gradients and quadrupole couplings", "method": {"name": "r²SCAN", "program": "dft", "known_error": "In our tests on 74 crystals, none a known magnet or with a U, 83 quadrupole couplings lay typically 10% from the measured ones, but small ones can be far off, and in four salts with nearly degenerate d orbitals Fe's Mössbauer splittings were mostly 1.6 to 3 times too large."}, "notes": ["The gradients are for atoms at rest. Vzz is the tensor's principal value of largest size. A coupling is the size of eQVzz/h, for the isotope's tabulated quadrupole moment Q (Stone, IAEA, INDC(NDS)-0833, 2021).", "The gradients are those of the magnetic state, whose order, uneven filling of the orbitals or slight distortion can give a site a gradient or an asymmetry that the structure's symmetry forbids. Where it makes a site's atoms differ, the largest is given. An NQR line leaves out the hyperfine field of that order, which would split it.", "The remaining notes are on the crystal's structure and ground state.", "r²SCAN puts the magnetic metals Cr, Fe and Co too low in energy beside many of their compounds, so one that has been made can seem unstable, most of all where that element is among its competing phases."], "caution": "Some of these results are doubtful; see the notes after them.", "structure": {"cell": {"a": 5.028, "b": 5.23, "c": 6.726}, "sites": [["Sc", "4e", 0, 0.25, 0.6323], ["V", "4c", 0.25, 0.25, 0.25], ["Co", "4a", 0, 0, 0]], "relaxed_in": "r²SCAN", "starting_structure": "a calculated one from the Alexandria database"}, "values": {"sites": {"Sc": {"Vzz_1e21_V_per_m2": 2.29, "asymmetry": 0.93, "isotope": "45Sc", "quadrupole_coupling_size_MHz": 12.2, "highest_NQR_line_MHz": 2.37}, "V": {"Vzz_1e21_V_per_m2": 3.09, "asymmetry": 0.3, "Vzz_axis": "at 74° to its shortest bond (to Co)", "isotope": "51V", "quadrupole_coupling_size_MHz": 3.88, "highest_NQR_line_MHz": 0.824}, "Co": {"Vzz_1e21_V_per_m2": -1.57, "asymmetry": 0.84, "isotope": "59Co", "quadrupole_coupling_size_MHz": 15.9, "highest_NQR_line_MHz": 3.15}}}, "ground_state": {"method": "r²SCAN", "program": "dft", "energy_above_hull_meV_per_atom": 95, "magnetic_order": "ferrimagnetic", "kind_of_order_is_decided_in_this_method": false}, "notes_on_the_results": {"notes": ["By Löwdin's projections, V's d orbitals hold 4.03 electrons, and dxy + dx²−y² − (dxz + dyz)/2 − dz² is −0.08, with z along the axis of Vzz. These counts move charge from anions to cations, so they compare only between sites with like neighbours, and to about 0.03 electron. A positive imbalance makes Vzz more positive, but uneven p orbitals, which aren't counted, often outweigh it.", "At Sc and Co, a coarser mesh of k-points may change the gradient by up to a quarter, or by 0.04 × 10²¹ V/m² where it is small.", "Where the asymmetry is near 1, Vzz's sign and axis say little.", "The remaining notes are on the crystal's structure and ground state.", "The magnetic order is undecided, since the lowest states are too close to rank with confidence. DFT often gives a metal weak moments that the real one lacks, so this one's may not be real."]}, "run_times": {"this_property": ["r²SCAN single point with electric field gradients, 2 runs (6 atoms, spin-polarised): 91 s (13×13×13 k-mesh) and 1.8 min (17×17×17 k-mesh) on 16 vCPUs (Intel Xeon).", "r²SCAN single point (6 atoms, 10×10×10 k-mesh, spin-polarised): 1.8 min on 4 vCPUs (Intel Xeon).", "Together these used 60 vCPU-minutes."]}}